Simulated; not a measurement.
{"formula": "K2Mg5In3", "space_group": "I4/mmm", "property": "optical response and colour of a metal", "method": {"name": "r²SCAN", "program": "dft", "known_error": "In our tests on 21 metals, its reflectance near 633 nm missed the measured one by 4 percentage points in the median, but by 19 to 28 in copper, TiN and AuAl₂, and in an earlier test by 38 in VN."}, "notes": ["The spectrum is that of independent particles, without local fields or spin–orbit coupling. The free electrons' damping isn't calculated, but taken as 0.1 eV. The transitions between bands are smeared by 0.1 eV, and their lifetimes, which would smooth peaks and dips, are left out.", "A reflectance is a flat surface's at normal incidence, and the colour is that of its mirror reflection in daylight. They and ε are means over polarisations. The film is free-standing and has that mean ε, and the sunlight is AM1.5G. The sphere is far smaller than the wavelength, and a value for a range is a mean over photon energy. The dip is the lowest clear local minimum from 390 to 750 nm, and its place is only rough.", "The lowest plasmon is taken as the first energy at which ε₁ rises through zero with an ε₂ under 2, or under 5 if that zero is sharp. The strongest peak of energy loss can lie far higher. Over 8 eV ε₁ often grazes zero, so the plasmon can be many eV wide, and another zero could have counted. Its energy hasn't been tested against measurement."], "structure": {"cell": {"a": 4.721, "c": 25.989}, "sites": [["K", "4e", 0, 0, 0.3002], ["Mg", "2a", 0, 0, 0], ["Mg", "8g", 0, 0.5, 0.0777], ["In", "2b", 0, 0, 0.5], ["In", "4e", 0, 0, 0.1474]], "relaxed_in": "r²SCAN", "starting_structure": "a calculated one, made by putting other elements into a structure from the Materials Project or the Crystallography Open Database and relaxing it with the learned potential PET-OMat"}, "values": {"unscreened_plasma_energy_of_free_electrons_eV": 4.04, "least_unscreened_plasma_energy_over_polarisations_eV": 0.96, "polarisation_of_plasmon_and_onset": "across c", "lowest_plasmon_eV": 9.79, "interband_onset_eV": null, "reflectance_percent": {"450 nm": 76, "550 nm": 60, "633 nm": 64, "650 nm": 64}, "permittivity_at_633_nm": {"ε1": -8.6, "ε2": 24}, "dip_in_reflectance": {"wavelength_nm": 540, "reflectance_percent": 60}, "interband_ε2": {"0.5 eV": 53, "0.75 eV": 18, "1 eV": 15, "1.25 eV": 25, "1.5 eV": 47, "2 eV": 23, "3 eV": 7.4, "5 eV": 1.1}, "plasmonic_quality_−ε1/ε2_at_633_nm": 0.36, "colour_CIELAB": {"L*": 83, "a*": 6, "b*": -10, "C*": 11}, "sunlight_absorbed_by_an_opaque_piece_percent": 33, "daylight_through_a_10_nm_film_percent": 20, "width_of_hyperbolic_range_eV": 0.43, "absorption_of_a_small_sphere_in_water_um2_per_um3": {"400 to 700 nm": 11, "700 to 1350 nm": 4.4}, "mean_interband_ε2_from_800_to_2500_nm": 26}, "ground_state": {"method": "r²SCAN", "program": "dft", "energy_above_hull_meV_per_atom": 8, "magnetic_order": "none"}, "notes_on_the_results": {"notes": ["The free electrons' plasma energy is 4.04 eV (4.9 across c and 1.0 along c). The plasmon is given for light polarised across c, where the crystal conducts best. That polarisation's ε₁ first rises through zero at 1.10 eV, but with an ε₂ of 12 that is too damped to count as a plasmon. The lowest zero that is sharp, or has little loss, is the plasmon at 9.79 eV.", "Up to 8 eV, the mean ε₂ of the transitions between bands has a local peak of 48 at 1.5 eV. For light polarised across c, the ε₂ of the transitions between bands is already over 1 at 0.3 eV, the lowest energy that is looked at, so no onset is given. A clear window, in which it stays under 1 just above the plasmon, is looked for only where the plasmon lies under 5 eV.", "At 633 nm, depending on the polarisation, it reflects 63% across c and 66% along c, a contrast of 4 points by the unrounded values.", "Between 0.5 and 5 eV, a small sphere of it in water absorbs with its most prominent peak at 1.06 eV, where its cross-section for each volume is 7.9 μm² per μm³ and ε is −4.6 + 10i for the polarisation that absorbs most. By 5 eV that cross-section has risen further, to 406. The sphere's plasmon needs ε₁ near −3.5 and a small ε₂.", "From 0.47 eV to 0.90 eV the crystal is hyperbolic: ε₁ is negative for one polarisation and positive for another, and in both larger in size than ε₂. The loss matters least at 0.63 eV, where ε is −76 + 40i across c and 38 + 20i along c. Its lower end is set by the negative ε₁, and just beyond it ε is −106 + 107i across c. Its upper end is set by the positive ε₁, and just beyond it ε is 34 + 35i along c."]}, "run_times": {"this_property": ["r²SCAN single point with independent-particle optics (10 atoms, 243 k-points, 134 bands, k·p interpolation between the k-points): 2.1 min on 4 vCPUs (Intel Xeon)."]}}